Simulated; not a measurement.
{"formula": "Ba6BiB3S12", "space_group": "P2_1/c", "property": "relaxed structure and ground state", "method": {"name": "r²SCANh", "program": "dft", "in_general": "The crystal is relaxed with density functional theory in a plane-wave PAW code, using r²SCANh, a hybrid of r²SCAN with a tenth of exact exchange, with spin. DFT starts from a learned potential's guess (PET-MAD or PET-OMat) where that lies near the starting structure, and from the starting structure too where the guess goes far. A few collinear magnetic orders are tried wherever a moment survives, and the relaxation keeps the starting symmetry unless such an order lowers it. All this is at 0 K, for perfectly ordered crystals, without zero-point energy, spin–orbit coupling, a Hubbard U or long-range dispersion forces. Here r²SCAN relaxes each crystal first and searches its magnetic orders. r²SCANh then relaxes it again on a coarser k-mesh, and its energy is corrected to the usual mesh by the change that r²SCAN shows between the two. That leaves an error of about 2 meV per atom in an insulator, and up to 20 in a metal. Where both functionals give a crystal no moments and a gap of over 0.15 eV, and r²SCAN shows that the coarser mesh displaces its structure, that is corrected in the same way.", "caveats": ["Spin–orbit coupling, which is left out, may narrow this gap. In our tests on 266 insulators with bismuth, pooled over methods from PBE and r²SCAN to hybrids and G₀W₀, it took 0.45 eV off the gap in the median, and up to 1.7."]}, "structure": {"cell": {"a": 12.987, "b": 21.218, "c": 8.481, "beta": 101.85}, "sites": [["Ba", "4e", 0.0119, 0.1567, 0.3643], ["Ba", "4e", 0.1095, 0.633, 0.6624], ["Ba", "4e", 0.2628, 0.082, 0.0617], ["Ba", "4e", 0.2682, 0.0115, 0.553], ["Ba", "4e", 0.3677, 0.6384, 0.4064], ["Ba", "4e", 0.487, 0.6654, 0.9697], ["Bi", "4e", 0.2594, 0.248, 0.7372], ["B", "4e", 0.0567, 0.0068, 0.7683], ["B", "4e", 0.2404, 0.7212, 0.0281], ["B", "4e", 0.4717, 0.5308, 0.7339], ["S", "4e", 0.0785, 0.017, 0.2421], ["S", "4e", 0.0926, 0.0852, 0.7091], ["S", "4e", 0.1067, 0.2053, 0.0288], ["S", "4e", 0.1436, 0.734, 0.3917], ["S", "4e", 0.163, 0.5474, 0.3476], ["S", "4e", 0.2273, 0.6362, 0.033], ["S", "4e", 0.2625, 0.1519, 0.4165], ["S", "4e", 0.338, 0.5562, 0.7324], ["S", "4e", 0.3528, 0.7422, 0.6588], ["S", "4e", 0.4052, 0.2063, 0.1099], ["S", "4e", 0.4344, 0.0874, 0.8143], ["S", "4e", 0.4929, 0.5498, 0.2077]], "relaxed_in": "r²SCANh", "starting_structure": "a measured one from the Crystallography Open Database", "before_relaxation": {"space_group": "P2_1/c", "cell": {"a": 12.946, "b": 21.17, "c": 8.421, "beta": 101.69}, "sites": [["Ba", "4e", 0.0121, 0.1581, 0.3697], ["Ba", "4e", 0.1096, 0.6322, 0.659], ["Ba", "4e", 0.2637, 0.0824, 0.0614], ["Ba", "4e", 0.2684, 0.012, 0.5496], ["Ba", "4e", 0.369, 0.6377, 0.4052], ["Ba", "4e", 0.4862, 0.6665, 0.9697], ["Bi", "4e", 0.26, 0.247, 0.738], ["B", "4e", 0.057, 0.0057, 0.7698], ["B", "4e", 0.2371, 0.7207, 0.0279], ["B", "4e", 0.472, 0.5306, 0.7349], ["S", "4e", 0.0785, 0.0187, 0.2383], ["S", "4e", 0.0923, 0.0848, 0.7096], ["S", "4e", 0.1096, 0.2049, 0.0266], ["S", "4e", 0.135, 0.7372, 0.3934], ["S", "4e", 0.1645, 0.5486, 0.3459], ["S", "4e", 0.2303, 0.6353, 0.0316], ["S", "4e", 0.2629, 0.1525, 0.4189], ["S", "4e", 0.3371, 0.5563, 0.7297], ["S", "4e", 0.3468, 0.74, 0.659], ["S", "4e", 0.4086, 0.206, 0.1158], ["S", "4e", 0.4334, 0.0874, 0.8146], ["S", "4e", 0.4934, 0.5497, 0.2036]]}}, "values": {"volume_Å3_per_atom": 25.99, "density_g_per_cm3": 4.21, "formation_energy_eV_per_atom": -1.675, "band_gap_eV": 3.52, "least_direct_gap_eV": 3.54, "magnetic_order": "none"}, "measured": ["The calculation began from the structure of COD 4342933 (Li et al., Inorganic Chemistry, 2015, doi:10.1021/acs.inorgchem.5b00189)."], "notes_on_the_results": {"notes": ["Relaxed Ba₆BiB₃S₁₂: space group P2_1/c, 88 atoms in the primitive cell, 25.99 Å³ per atom, 4.21 g/cm³", "Neighbours: Ba1 has 9 S (8 at 3.11 to 3.48 and 1 at 3.93 Å). Ba2 has 9 S (8 at 3.20 to 3.42 and 1 at 3.92 Å) [1 more S at 4.51 Å]. Ba3 and Ba6 have 9 S at 3.17 to 3.66 Å. Ba4 has 8 S at 3.18 to 3.36 Å. Ba5 has 9 S at 3.10 to 3.53 Å. Bi has 5 S (3 at 2.56 to 2.61 and 2 at 3.41 to 3.45 Å) [BiS₃ trigonal pyramid; 1 more S at 3.59 Å]. B1, B2 and B3 have 3 S at 1.80 to 1.83 Å. S1, S2, S11 and S12 have 1 B at 1.81 to 1.83 Å and 4 Ba at 3.17 to 3.44 Å. S3 and S10 have 1 Bi at 2.56 to 2.57 Å and 4 Ba at 3.20 to 3.66 Å. S4 and S6 have 1 B at 1.80 to 1.81 Å and 5 Ba at 3.11 to 3.93 Å. S5 and S8 have 1 B at 1.82 Å and 5 Ba at 3.24 to 3.48 Å. S7 has 2 Bi at 2.61 and 3.41 Å and 4 Ba (2 at 3.19, 1 at 3.21 and 1 at 3.35 Å). S9 has 1 B at 1.82 Å and 5 Ba (4 at 3.10 to 3.28 and 1 at 3.92 Å). The shortest Ba–B distance is 3.47 Å and Ba–Bi 3.91 Å.", "DFT ends in this structure both from the starting structure and from a learned potential's guess. Those two relaxations were in r²SCAN, from whose result r²SCANh went on.", "Formation energy: −1.675 eV per atom, from bcc Ba (space group Im-3m), rhombohedral Bi (space group R-3m), α-rhombohedral B (space group R-3m) and orthorhombic S₈ (space group Fddd).", "Magnetism: no moments.", "r²SCAN had relaxed the crystal to 26.04 Å³ per atom.", "Band gap (r²SCANh): 3.52 eV, indirect, from the zone-boundary point k = (0.5, 0, 0) to a point near k = (0.06, 0, −0.12). At their nearest, the two edges' k-points lie 0.26 Å⁻¹ apart. The least direct gap is 3.54 eV, at a point near k = (0.06, 0, −0.12). Spin–orbit coupling, which is left out, may narrow this gap. In our tests on 266 insulators with bismuth, pooled over methods from PBE and r²SCAN to hybrids and G₀W₀, it took 0.45 eV off the gap in the median, and up to 1.7. On this structure r²SCAN's gap is 2.93 eV, and its least direct gap is 2.94 eV. Here k is in the reciprocal axes of the conventional cell."]}, "run_times": {"this_calculation": ["The learned potential PET-MAD, first guess at the structure, which DFT may not use (88 atoms): 37 s on 4 vCPUs (AMD EPYC).", "r²SCAN single point, 5 runs (88 atoms): from 28 s (4 k-points) to 1.9 min (24 k-points) on 16 vCPUs, summing to 4.7 min.", "r²SCAN relaxation, 3 runs (88 atoms): from 30 s (4 k-points, 5 steps) to 3.3 min (6 k-points, 6 steps) on 16 vCPUs, summing to 4.7 min.", "r²SCANh relaxation (88 atoms, 4 k-points, 6 steps): 16 min on 32 vCPUs (Intel Xeon).", "r²SCAN single point with band energies, 3 runs (88 atoms, 6 k-points): from 63 s (bands at 21 k-points) to 2.0 min (bands at 43 k-points) on 16 vCPUs (AMD EPYC), summing to 4.8 min.", "r²SCANh single point with band energies (88 atoms, 3 k-points, bands at 3 k-points): 2.8 min on 32 vCPUs (Intel Xeon).", "Together these used 14 vCPU-hours."]}}